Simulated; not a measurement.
{"what": "Modifying a surface, as before an etch: O replaced by 2 F, on a rearranged form of amorphous Al₂O₃ with F", "coverage": "4 exchanges in the cell, which is 3.6 per nm²", "series": "The coverage changes, through 1, 2, 3, 4 and 6 in the cell.", "method": "Plane-wave PAW DFT in our DFT code, with a smooth cutoff centred on 570 eV, a Γ-centred 2×2 mesh, a dipole correction, and Gaussian smearing of 0.02 eV, extrapolated to zero. Slabs and gases were relaxed in r²SCAN+rVV10. RPBE, rev-vdW-DF2 and HSE06 are single points on the r²SCAN+rVV10 structures and lattice, and of those only rev-vdW-DF2 has dispersion. The cell keeps the untreated lattice, so a modified layer can be strained. Energies have no zero-point, thermal or spin–orbit terms, and none is a barrier. Each slab's energy had a search for lower electronic states, spin-polarised ones included (a lighter one in HSE06). Each gas is the lowest of a few shapes, in each functional's own lowest spin, which needn't be the measured ground state.", "starting_surface": "Al₃₆F₈H₆O₅₃, over 110.9 Å². The slab was cut from a glass that the learned potential PET-MAD-S 1.6 quenched from the melt, and that r²SCAN+rVV10 relaxed to zero stress. Its lower part is held, and carries three split water molecules. That potential placed the water, and annealed the slab, and r²SCAN+rVV10 then chose among several forms. The top's F atoms took the places of the hydroxyls from four split water molecules. This is one patch of 1.1 nm² of one glass, whose sites differ from each other and from other patches'. All that, and any count in its name, describes the surface as it was first made. A further search with nothing added, on learned potentials and then in DFT, found a rearranged form, which is the start here. Its energy against the first, in eV a cell, is -1.16 in r²SCAN+rVV10, -1.45 in RPBE and -1.20 in rev-vdW-DF2. Back bonds broken: 5 Al–O and 3 Al–F. New ones: 3 Al–F and 3 Al–O. Some F has gone into the slab, down to 3.7 Å under the first form's top cation. Atoms other than H, N, O, S and halogens that lie over 1.2 Å from the first places that they best match: 1 Al (up to 1.8 Å; 1 lifted, by up to 1.6). A real surface needn't have this form.", "search": "Basin hopping with short anneals, on the learned potentials PET-MAD-XS and PET-MAD-S (1.6), which have no spin, tried 7,114 structures, with the added atoms on the surface, in its bonds and beneath it. From the lowest, 200 more were tried on another learned potential. The lowest from a search that began on the surface as it was first made was a start and a candidate too. The lowest structures from other starting surfaces and at a neighbouring coverage (after a further search) were also tried here, first on a learned potential. The structure shown was missed by this coverage's own search, and taken from another calculation of the same atoms. The surface's own atoms could move, but none was added or lost beyond the exchange, which fixes only the net composition. A structure didn't count if a molecule had come off, if two like added atoms had bonded, if one lay among the held atoms, or if it stood over 6 Å above the starting top. DFT calculated 22 of them and relaxed 16, with PET-MAD-S choosing the optimiser's steps. The lowest in this cell needn't be the real surface's form, nor one that it can reach.", "known_errors": "This surface's values haven't been checked against measurements. On elemental metals, r²SCAN+rVV10 overbound 14 measured adatoms by a mean 12% of their bonds (0.41 eV), and RPBE erred by 5%. Against nine measured enthalpies of reactions among main-group gases, the bare electronic energies were off by a mean 2% (0.16 eV) in r²SCAN+rVV10, 8% in RPBE, 5% in rev-vdW-DF2 and 2% in HSE06. Against four of tungsten's fluorides, which also lack spin–orbit coupling, r²SCAN+rVV10 overbound by a mean 7% (0.9 eV). Removal energies haven't been checked against measurements, and aren't etch rates. They can jump by several eV between coverages, with how well the hole heals. Of about 1,600 whose remaining atoms another calculation also reached, a fifth were over 10% lower with the rest in its lowest known form. RPBE's removal energies can be far below the others'. In one test each on Si, TiN and HfO₂, relaxing the slabs in RPBE at its own volume raised them by 1, 5 and 19% (up to 0.65 eV), which closed under a fifth of that difference. A second search, twice as hard and from another seed, ended over 0.05 eV a cell above or below the first in 3 of 78 plain overlayers, and in 33 of 76 rebuilt layers. Those 33 differed by a median 3% of the mean reaction energy (0.04 eV), and four by over 10%. On the same structures and one k-point, VASP differed from our DFT code by a mean 0.7% in both 173 reaction energies (0.01 eV) and 100 removal energies (0.03 eV). Lower structures can still have been missed. A rebuilt layer's shift of levels depends on the structure that its search ended in, which all the methods share. In 76 such layers a second search moved it by a mean 22% (0.24 eV) in r²SCAN+rVV10, and by up to 2 eV, with a change of sign. It moved 78 plain overlayers' shifts by a mean 4%, and seven of those by 0.05 to 0.5 eV.", "lowest_structure_in_r²SCAN+rVV10": "Back bonds broken in the cell, besides those of the atoms that were exchanged: 12 (2 of them to the starting surface's bridging OH, NHₓ or F). Added atoms that lie beneath a neighbour: 1. Atoms other than H, N, O, S and halogens that lie over 1.2 Å from the starting places that they best match: 7 Al (up to 3.0 Å; 1 lifted by over 1.5 Å, and at most 1.9). New bonds among the surface's own atoms: 10 Al–O and 1 Al–F. These changes count from the rearranged start. Of the back bonds of the surface as it was first made it breaks fewer (11), so some may only undo that rearrangement.", "reaction_energies_eV (negative is downhill)": [{"reaction": "O(surface) + 2 HF(g) → 2 F(surface) + H₂O(g)", "mean_from_the_starting_surface": {"r²SCAN+rVV10": -1.63, "RPBE": -0.93, "rev-vdW-DF2": -1.34, "HSE06": -1.32}, "methods_on_its_sign": "they agree", "mean_from_3_to_4_in_the_cell": {"r²SCAN+rVV10": -1.4, "RPBE": -0.16, "rev-vdW-DF2": -0.96, "HSE06": -0.85}}, {"reaction": "O(surface) + F₂(g) → 2 F(surface) + 1/2 O₂(g)", "mean_from_the_starting_surface": {"r²SCAN+rVV10": -4.77, "RPBE": -3.96, "rev-vdW-DF2": -4.34, "HSE06": -4.52}, "methods_on_its_sign": "they agree"}], "taking_off_an_atom": {"about": "The energy to take one atom of the surface into the gas, alone or with ligands from within 5 Å. PET-MAD-S ranked up to 12 unlike atoms that have enough within that reach, mostly with only their own and the nearest others, and DFT relaxed what the easiest of those left behind. That had no further search, so each value is an upper bound on its reaction's energy in this cell. A lone atom was taken from a modified site. Bonds and moves are net changes, since a like atom can drop into the hole. Only these products were tried.", "from_this_surface": [{"leaves_as": "AlF₃(g)", "its_unpaired_electrons_in_r²SCAN+rVV10": 0, "energy_eV": {"r²SCAN+rVV10": 5.47, "RPBE": 3.49, "rev-vdW-DF2": 4.79, "HSE06": 4.61}, "methods_on_the_sign": "they agree", "bonds_cut": {"Al–O": 2, "Al–F": 3}, "its_ligands": "It had 2 of its 3 ligands, and took 1 from other atoms.", "atoms_tried": 8, "largest_move_of_the_rest_Å": 0.63, "with_the_rest_in_its_lowest_known_form": {"about": "Another calculation reached a lower structure of the remaining atoms, by taking AlF₃ off the surface with O replaced by 2 F (4 in the cell), in another structure of that surface. Getting there from this one may take several hops, which weren't calculated.", "energy_eV": {"r²SCAN+rVV10": 3.43, "RPBE": 0.73, "rev-vdW-DF2": 2.59, "HSE06": 2.28}}}]}, "the_modified_layer": {"about": "All in r²SCAN+rVV10, as means over each group. For the surface's own atoms, two numbers are the values before and after the modification. Bonds are judged by distance. A back bond joins two of the starting surface's atoms, other than H and terminal groups, and counts as broken once it's 25% longer or another atom has gone into it. ICOHP (more negative for a stronger covalent bond, and not a bond energy) and the bond order ICOBI come from our DFT code's own, still provisional projection, and compare only between bonds of the same elements. Bader's charges are left out where their basins are in doubt. Löwdin's depend on the projection, and show only trends. The starting surface already has atoms like the added ones, so which count as added, here and in the structure, goes only by matching their places, and differs from the net change. That also counts any contact that has only slipped across our limit for a bond, with hardly a move.", "added_atoms": [{"atoms": "6 F, bonded to 2 Al", "height_over_those_Å": 0.58, "Bader_charge_e": -0.9, "Löwdin_charge_e": -0.45, "F–Al": {"length_Å": 1.83, "range_Å": [1.74, 2.08], "ICOHP_eV": -5.06, "ICOBI": 0.37}}, {"atoms": "1 F, bonded to 1 Al", "height_over_those_Å": 1.46, "Bader_charge_e": -0.88, "Löwdin_charge_e": -0.55, "F–Al": {"length_Å": 1.66, "ICOHP_eV": -7.65, "ICOBI": 0.62}}, {"atoms": "1 F, bonded to 2 Al, with at least one of those over 0.6 Å above it", "height_over_those_Å": -1.01, "Bader_charge_e": -0.91, "Löwdin_charge_e": -0.48, "F–Al": {"length_Å": 1.853, "range_Å": [1.8, 1.91], "ICOHP_eV": -4.59, "ICOBI": 0.33}}], "net_change_in_the_count_of_F_atoms, by_their_bonds_to_atoms_other_than_H": {"F with 2": 8}, "lowest_and_highest_added_atom_over_the_starting_top_Å": [-5.35, -0.55], "mean_distance_to_the_nearest_like_added_atom_Å": {"F": 2.37}, "the_surface's_atoms": [{"atoms": "3 Al, bonded to 1 F of the added atoms", "rise_Å": -0.02, "Bader_charge_e": [2.58, 2.59], "change_of_Löwdin_charge_e": 0.06, "back_bonds_an_atom": {"before": 4.0, "kept": 3.0, "broken": 0.7, "lost_in_the_exchange": 0.3}, "kept_back_bonds": {"to": "O", "length_Å": [1.801, 1.763], "ICOHP_eV": [-6.0, -6.34], "ICOBI": [0.575, 0.599]}}, {"atoms": "3 Al, bonded to 2 F of the added atoms", "rise_Å": 0.01, "Bader_charge_e": [2.59, 2.62], "change_of_Löwdin_charge_e": 0.03, "back_bonds_an_atom": {"before": 4.3, "kept": 3.0, "broken": 0.3, "lost_in_the_exchange": 1.0, "new": {"F": 0.3, "O": 0.3}}, "kept_back_bonds": {"to": "O", "length_Å": [1.826, 1.843], "ICOHP_eV": [-5.55, -5.42], "ICOBI": [0.516, 0.475]}}, {"atoms": "2 Al, bonded to 3 F of the added atoms", "rise_Å": 0.56, "Bader_charge_e": [2.58, 2.63], "change_of_Löwdin_charge_e": 0.09, "back_bonds_an_atom": {"before": 4.0, "kept": 1.5, "broken": 0.5, "lost_in_the_exchange": 2.0, "new": {"O": 0.5}}, "kept_back_bonds": {"to": "F, O", "length_Å": [1.759, 1.797], "ICOHP_eV": [-6.18, -5.68], "ICOBI": [0.546, 0.479]}}], "broken_back_bonds_in_the_cell": 12}, "levels_eV": {"about": "The edges are the highest filled and lowest empty levels on the mesh, from the vacuum over the top face. The whole slab's are often states of its untreated back, so the upper half's take only levels with a third or more of their weight above about the starting slab's middle, and can jump by 1 eV or more as a level crosses that share. They are a thin slab's, which may be surface states, and aren't the bulk's ionisation energy or electron affinity.", "edges": {"r²SCAN+rVV10": {"before": {"whole_slab": [-8.77, -4.01], "upper_half": [-8.82, -3.23]}, "after": {"whole_slab": [-8.55, -3.77], "upper_half": [-8.6, -3.29]}}, "HSE06": {"before": {"whole_slab": [-9.63, -3.83], "upper_half": [-9.7, -3.15]}, "after": {"whole_slab": [-9.44, -3.6], "upper_half": [-9.49, -2.95]}}}, "rise_of_the_vacuum_level_over_the_held_atoms'_potential": {"r²SCAN+rVV10": -0.25, "RPBE": -0.24, "rev-vdW-DF2": -0.24, "HSE06": -0.23}}, "other_structures": {"others_that_r²SCAN+rVV10_relaxed_to_within_0.01_to_0.2_eV_a_cell": 3, "some_with_other_sites_or_bonds (which needn't be the next lowest)": [{"r²SCAN+rVV10_energy_above_this_one_eV_a_cell": 0.08, "added_atoms": "3 F bonded to 2 Al; 3 F bonded to 2 Al, with at least one of those over 0.6 Å above it; 2 F bonded to 1 Al. Broken bonds of the surface's own: 1. New ones: 1."}, {"r²SCAN+rVV10_energy_above_this_one_eV_a_cell": 0.28, "added_atoms": "3 F bonded to 1 Al; 3 F bonded to 2 Al, with at least one of those over 0.6 Å above it; 2 F bonded to 2 Al. Broken bonds of the surface's own: 1. New ones: 1."}, {"r²SCAN+rVV10_energy_above_this_one_eV_a_cell": 0.81, "added_atoms": "7 F bonded to 2 Al; 1 F bonded to 1 Al. Broken bonds of the surface's own: 0. New ones: 2."}]}, "structure": {"about": "Relaxed in r²SCAN+rVV10, in Cartesian Å, and without its 27 deepest atoms.", "cell": [[10.363, 0.0, 0.0], [-0.074, 10.699, 0.0], [0.0, 0.0, 31.0]], "added": ["F 4.90 10.59 12.84", "F 4.00 1.93 11.65", "F 3.94 5.66 10.98", "F 4.10 8.13 10.97", "F 2.52 3.74 10.69", "F 3.25 10.30 10.58", "F 4.96 1.41 9.68", "F 4.29 10.49 8.04"], "others": ["F 0.74 6.71 13.81", "F 9.60 10.58 13.60", "Al 0.65 7.47 12.37", "Al 0.03 10.62 12.16", "O 1.04 9.15 12.04", "F 9.31 7.19 11.85", "F 1.21 1.13 11.64", "F 8.71 3.92 11.44", "Al 5.31 0.62 11.39", "O 6.98 1.33 11.27", "O 1.80 7.05 11.11", "O 6.00 4.02 10.99", "Al 7.31 2.98 10.86", "O 9.41 0.40 10.80", "O 6.47 7.02 10.73", "Al 2.34 8.75 10.69", "F 0.47 5.12 10.54", "O 6.06 9.87 10.54", "Al 8.20 7.20 10.47", "Al 2.23 5.48 10.39", "Al 5.57 5.49 10.32", "Al 7.68 10.63 10.29", "F 0.20 2.85 10.08", "Al 3.50 2.40 10.00", "Al 5.53 8.34 9.99", "O 8.50 8.83 9.85", "Al 0.50 1.14 9.79", "Al 9.48 4.22 9.71", "O 0.93 10.02 9.56", "O 8.56 5.83 9.48", "O 8.09 3.07 9.26", "O 2.26 1.44 9.21", "O 2.73 8.56 8.89", "Al 10.00 9.02 8.88", "F 4.12 3.52 8.78", "O 2.48 5.69 8.65", "O 5.26 5.82 8.64", "Al 2.54 10.42 8.63", "O 0.15 7.37 8.52", "O 7.33 0.38 8.52", "O 9.89 1.27 8.23", "O 5.95 8.41 8.22", "Al 1.89 7.25 8.07", "Al 8.22 1.85 8.02", "O 10.07 4.54 7.93", "Al 8.97 5.98 7.72", "Al 5.99 10.14 7.69", "Al 4.01 4.95 7.60", "O 9.97 9.60 7.25", "Al 5.88 6.84 7.18", "O 7.27 5.50 7.12", "O 1.94 10.63 6.96", "Al 0.95 4.02 6.78", "Al 0.23 0.58 6.74", "O 4.10 6.63 6.67", "O 2.73 4.05 6.62", "O 7.60 2.53 6.50", "O 9.01 7.10 6.36", "O 1.59 7.61 6.33", "O 0.80 2.33 6.24", "O 5.13 4.17 6.17", "Al 10.31 8.27 6.16", "Al 6.88 4.15 6.11", "O 5.97 10.43 5.97", "O 6.33 7.54 5.53", "O 4.03 1.36 5.51", "Al 2.94 10.63 5.50", "Al 3.14 7.39 5.43", "O 9.39 0.71 5.42", "Al 3.86 3.18 5.34", "O 0.42 4.94 5.33", "O 3.78 9.04 5.20"]}, "run_times": ["r²SCAN+rVV10 relaxation of the starting surface in our DFT code, with other functionals' single points, 2 runs (103 atoms): 857 to 1,030 s each on 16 vCPUs (Intel Xeon).", "r²SCAN+rVV10 relaxations of a gas in our DFT code, with other functionals' single points, 5 runs (2 to 4 atoms): 85 to 1,851 s each on 8 vCPUs (AMD EPYC).", "relaxations with the treatment undone, on the learned potential PET-MAD-S (1.6): 154 s on 16 vCPUs (AMD EPYC 9755).", "HSE06 single points in our DFT code, from r²SCAN+rVV10's states (103 atoms): 417 s on 32 vCPUs (Intel Xeon).", "basin hopping on the learned potentials PET-MAD-XS and PET-MAD-S (1.6), 4 runs (107 atoms): 1,598 to 2,988 s each on 16 vCPUs (AMD EPYC, Intel Xeon).", "random changes to structures, with no calculation: 6 s on 4 vCPUs (Intel Xeon).", "relaxations with a learned potential, and not DFT, 3 runs (107 atoms): 1 to 24 s each on one shared H100.", "r²SCAN+rVV10 relaxations of a coverage's candidates in our DFT code, with other functionals' single points, 2 runs (107 atoms): 474 to 4,268 s each on 16 vCPUs (Intel Xeon).", "r²SCAN+rVV10 relaxations of the surfaces that products leave behind, in our DFT code, with other functionals' single points (103 atoms): 416 s on 16 vCPUs (AMD EPYC).", "HSE06 single points in our DFT code, from r²SCAN+rVV10's states (107 atoms): 52 s on one H100."]}